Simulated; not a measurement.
{"formula": "LiAgSb2Se4", "space_group": "P2/m", "property": "electric field gradients and quadrupole couplings", "method": {"name": "r²SCAN", "program": "dft", "known_error": "In our tests on 74 crystals, 83 quadrupole couplings of various elements lay typically 10% from the measured ones, and within 25% four times in five, though small ones can be far off."}, "notes": ["The gradients are for atoms at rest. Vzz is the tensor's principal value of largest size. A coupling is the size of eQVzz/h, for the isotope's tabulated quadrupole moment Q (Stone, IAEA, INDC(NDS)-0833, 2021). A site's number counts its element's sites in the structure's order.", "Spin–orbit coupling is left out, which can move the gradients at and beside Sb. In our tests it moved some heavy elements' by next to nothing, and Bi's in Bi₂Se₃ by over half.", "The remaining notes are on the crystal's structure and ground state.", "r²SCAN puts Cu's and Ag's filled d levels too high, so such a compound's gap is typically 0.6 to 1.1 eV too narrow, and can close."], "values": {"sites": {"Li": {"Vzz_1e21_V_per_m2": 0.0}, "Ag": {"Vzz_1e21_V_per_m2": 0.35, "asymmetry": 0.19}, "Sb1": {"Vzz_1e21_V_per_m2": 1.18, "asymmetry": 0.59, "Vzz_axis": "at 52° to its shortest bond (to Se)", "isotope": "121Sb", "quadrupole_coupling_size_MHz": 15.4, "highest_NQR_line_MHz": 4.37}, "Sb2": {"Vzz_1e21_V_per_m2": 0.9, "asymmetry": 0.55, "Vzz_axis": "at 48° to its shortest bond (to Se)", "isotope": "121Sb", "quadrupole_coupling_size_MHz": 11.8, "highest_NQR_line_MHz": 3.38}, "Se1": {"Vzz_1e21_V_per_m2": -4.31, "asymmetry": 0.24}, "Se2": {"Vzz_1e21_V_per_m2": 4.0, "asymmetry": 0.33}}}, "structure": {"cell": {"a": 7.004, "b": 4.071, "c": 7.05, "beta": 109.84}, "sites": [["Li", "1a", 0, 0, 0], ["Ag", "1f", 0, 0.5, 0.5], ["Sb", "1e", 0.5, 0.5, 0], ["Sb", "1g", 0.5, 0, 0.5], ["Se", "2m", 0.2448, 0, 0.7485], ["Se", "2n", 0.2452, 0.5, 0.2464]], "relaxed_in": "r²SCAN", "starting_structure": "a calculated one from the Alexandria database"}, "ground_state": {"method": "r²SCAN", "program": "dft", "energy_above_hull_meV_per_atom": 27, "magnetic_order": "none"}, "notes_on_the_results": {"notes": ["By Löwdin's projections, Sb1's p orbital along the axis of Vzz holds 0.80 electrons, and the two across it 0.82 each on average; Sb2's p orbital along the axis of Vzz holds 0.78 electrons, and the two across it 0.79 each on average. These counts move charge from anions to cations, so they compare only between sites with like neighbours, and to about 0.03 electron. In our tests an imbalance of under 0.2 electron followed the gradient poorly.", "At Li, Vzz is under 0.005 in size, and is counted as zero."]}, "run_times": {"this_property": ["r²SCAN single point with electric field gradients (8 atoms, 224 k-points): 17 s on 4 vCPUs (Intel Xeon).", "r²SCAN single point (8 atoms, 224 k-points): 22 s on 4 vCPUs (Intel Xeon).", "Together these used 2.6 vCPU-minutes."]}}